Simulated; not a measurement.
{"formula": "Tl2Cu2SnS4", "space_group": "Ibam", "property": "an insulator's quasiparticle gap, with spin–orbit coupling", "method": {"name": "G₀W₀ with spin–orbit coupling, starting from the crystal as relaxed in r²SCAN", "program": "dft", "run_in": "G₀W₀ with spin–orbit coupling", "as_run": ["G₀W₀ from r²SCAN, by the DFT code, on the structure that r²SCAN relaxed in the DFT code, with the screening's full dependence on frequency and without phonons. Each band edge is then moved as spin–orbit coupling moves it in r²SCAN."], "by_quantity": ["band gap, least direct gap: G₀W₀ from r²SCAN, plus r²SCAN's shift by spin–orbit coupling"], "in_general": "One step of many-body perturbation theory corrects the band edges, usually r²SCAN's. With elements beyond Ni, each then moves as spin–orbit coupling moves it in r²SCAN. Excitons and phonons are left out. On 23 heavy-atom crystals it missed measured gaps by 0.2 eV on average and 0.9 at worst, mostly too wide. Beyond those, CsF's was 0.8 too narrow. Those tests extrapolated the basis, where this calculation takes the DFT code's correction for it, and their errors needn't hold where compact d or f levels form a band edge. The DFT code calculates the quasiparticle levels, and r²SCAN's with and without the coupling. Our own scripts extrapolate the first in k-points, apply the DFT code's correction for the incomplete basis, interpolate them onto the crystal's denser bands, and add the coupling's effect.", "caveats": ["No parameter was fitted to measurement, but r²SCAN is G₀W₀'s usual start here because it came nearest to measured gaps in tests, which may have included this crystal."]}, "notes": ["G₀W₀ from r²SCAN, by the DFT code, on the structure that r²SCAN relaxed in the DFT code, with the screening's full dependence on frequency and without phonons. Each band edge is then moved as spin–orbit coupling moves it in r²SCAN."], "caution": "Some of these results are doubtful; see the notes after them.", "values": {"band_gap_by_G₀W₀_plus_r²SCAN's_shift_by_spin–orbit_coupling_in_eV": 1.09, "least_direct_gap_by_G₀W₀_plus_r²SCAN's_shift_by_spin–orbit_coupling_in_eV": 1.48, "excess_of_the_least_direct_gap_over_the_band_gap_by_G₀W₀_plus_r²SCAN's_shift_by_spin–orbit_coupling_in_eV": 0.4}, "structure": {"cell": {"a": 5.29, "b": 11.503, "c": 13.614}, "sites": [["Tl", "8j", 0.2364, 0.3789, 0], ["Cu", "8g", 0, 0.2748, 0.25], ["Sn", "4a", 0, 0, 0.25], ["S", "16k", 0.2328, 0.1308, 0.1448]], "relaxed_in": "r²SCAN", "starting_structure": "a measured one from the Crystallography Open Database"}, "notes_on_the_results": {"notes": ["Band gap in G₀W₀, with spin–orbit coupling: 1.09 eV, indirect, from a point near k = (0.35, 0, 0) to Γ. The least direct gap is 1.48 eV, at Γ. Here k is in the reciprocal axes of the conventional cell. Without the coupling the band gap is 1.20 eV. The steps and the error that follow are of that gap.", "In r²SCAN, G₀W₀'s two edge states lie 0.43 eV apart. With bare exact exchange in place of r²SCAN's exchange and correlation they would lie 7.9 eV apart, so screening takes back 6.7 eV. The quasiparticles' weights Z are 0.70 at the top and 0.78 at the bottom.", "Convergence: 20 k-points, with the screening and the empty bands cut off at 100 eV, give an unconverged 0.73 eV between the final edge states. Extrapolating the mesh, from 9 and 20 points, changes that by +0.03 eV. The DFT code's own correction for the incomplete basis, taken from two further runs on that finer mesh, one without it and one with it and with the program's own choice of bands and screening cutoff, changes those states' separation by +0.45 eV. An edge lies between the mesh's points, where the correction is interpolated. The numerical error is about ±0.25 eV, mostly from the basis. That error's share from the basis isn't measured for this crystal, but is taken as 40% of the correction, and at least 0.25 eV.", "The compact d levels of Cu converge very slowly with the basis in GW, so where they form a band edge, the gap rests on the DFT code's correction for that basis, and may be off by a few tenths of an eV."], "on_the_method": {"caveats": ["The compact d levels of Cu converge very slowly with the basis in GW, so where they form a band edge, the gap rests on the DFT code's correction for that basis, and may be off by a few tenths of an eV.", "An edge lies between the mesh's points, where the correction is interpolated. The numerical error is about ±0.25 eV, mostly from the basis. That error's share from the basis isn't measured for this crystal, but is taken as 40% of the correction, and at least 0.25 eV."], "uncertainty_of_the_calculation": {"band gap": "0.25 eV"}}}, "run_times": {"this_calculation": ["G₀W₀@r²SCAN quasiparticle energies with their ground state (18 atoms, 9 k-points, 1,042 bands, 100 eV screening cutoff): 65 s on 4 vCPUs (Intel Xeon).", "G₀W₀@r²SCAN quasiparticle energies with their ground state (18 atoms, 20 k-points, 1,042 bands, 100 eV screening cutoff): 27 s on 16 vCPUs (AMD EPYC).", "G₀W₀@r²SCAN quasiparticle energies without the basis correction, with their ground state (18 atoms, 20 k-points, 1,042 bands, 100 eV screening cutoff): 91 s on 16 vCPUs (Intel Xeon).", "G₀W₀@r²SCAN quasiparticle energies with the basis correction, with their ground state (18 atoms, 20 k-points, 622 bands, 100 eV screening cutoff): 1.7 min on 16 vCPUs (Intel Xeon).", "r²SCAN single point with band energies, 2 runs (18 atoms, 72 k-points): 20 s (bands at 1 k-point) and 21 s (bands at 3 k-points) on 4 vCPUs (Intel Xeon).", "r²SCAN+SOC single point with band energies (18 atoms, 45 k-points, with a search for the band edges over many further k-points): 19 s on 16 vCPUs (AMD EPYC).", "Together these used 71 vCPU-minutes."]}}